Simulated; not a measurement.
{"formula": "MoNi6Sb", "space_group": "Pmm2", "property": "Bader charges", "method": {"name": "r²SCAN, with Bader's analysis of the density", "program": "our DFT code", "known_error": "In our tests on over 100 crystals, our DFT code's and VASP's mean charges of an element differed by 0.01 e in the median, and by about 0.3 e at most, in perchlorates, where our DFT code's match a calculation with all the electrons."}, "notes": ["A Bader charge is not an oxidation state: in a salt it's usually smaller, and in an alloy it also counts how the atoms share the space.", "Our own script averages the atoms' charges, and gives any maximum of the density on a bond between two like atoms of a non-metal or metalloid to those atoms.", "Electrons between the atoms, as in an electride, count as an atom's unless the density has a maximum there.", "The values leave out spin–orbit coupling."], "values": {"mean_charges_e": {"Mo": 0.75, "Ni": -0.19, "Sb": 0.37}, "mean_basin_volumes_Å3": {"Mo": 13.3, "Ni": 11.2, "Sb": 15.8}}, "structure": {"cell": {"a": 4.227, "b": 5.105, "c": 4.452}, "sites": [["Mo", "1a", 0, 0, 0], ["Ni", "1b", 0, 0.5, 0.0131], ["Ni", "1c", 0.5, 0, 0.6724], ["Ni", "2g", 0, 0.2458, 0.4927], ["Ni", "2h", 0.5, 0.2419, 0.1711], ["Sb", "1d", 0.5, 0.5, 0.6747]], "relaxed_in": "r²SCAN", "starting_structure": "a calculated one from the Open Quantum Materials Database"}, "ground_state": {"method": "r²SCAN", "program": "our DFT code", "energy_above_hull_meV_per_atom": 58, "magnetic_order": "none"}, "run_times": {"this_property": ["Our DFT code, r²SCAN single point with Bader charges (8 atoms, 896 k-points): 72 s on 4 vCPUs (AMD EPYC)."]}}